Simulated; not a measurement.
{"formula": "BaSi", "space_group": "Pnma", "property": "orbital make-up of the electronic states", "method": {"name": "r²SCAN, with Löwdin's projections of the states", "program": "our DFT code", "known_error": "In our tests on 61 crystals, our DFT code and VASP agreed within 0.05 eV on a centre and 1 point on a share nine times in ten, but another choice of orbitals often changes a share by 10 to 60% of itself, and typically moves a centre by 0.1 eV, or by 0.3 for an early metal's d and 0.7 for a metal's p."}, "notes": ["Our DFT code projects the states on free atoms' orbitals, made orthogonal by Löwdin's method, and our own script averages over energy, so counts and shares are approximate.", "A shell's centre is the mean energy of the middle 80% of its filled states, over all its element's atoms, and its marks are the means around their 10% and 90% points. Its count includes its share of the bonds, so a formally empty shell has one too.", "Energies are from the Fermi level, and states are counted down to −17 eV. A shell may have gaps between its marks, so its centre is a mean and needn't be a level. Weight in a distant band can pull a mark far out, and the centre too.", "Densities of states are of both spins, and are converged to about 5%, except beside narrow peaks and in dips. Those at the Fermi level are averaged over about 0.1 eV, so beside a steep edge they take in its tail.", "The rest of the states lies in shells that aren't named, such as most elements' outer s, or in no orbital, as between the atoms. Most metals' empty p shells aren't projected on, so their neighbours' counts and shares take in part of that weight.", "The empty d shell of Ba is projected on for the shares, and not for the counts.", "The d shell of Ba is wide enough to take in part of the neighbours' states, so its weight at the Fermi level can be too high.", "These states are calculated without spin–orbit coupling, which would split Ba 5p."], "structure": {"cell": {"a": 9.401, "b": 4.135, "c": 6.438}, "sites": [["Ba", "4c", 0.1806, 0.25, 0.1008], ["Si", "4c", 0.0251, 0.25, 0.6017]], "relaxed_in": "r²SCAN", "starting_structure": "a calculated one from the Alexandria database"}, "values": {"filled_shells": {"Ba 5p": {"electrons_per_atom": 6.0, "centre_eV": -14.07, "lower_mark_eV": -14.5, "upper_mark_eV": -13.7}, "Si 3p": {"electrons_per_atom": 3.6, "centre_eV": -2.29, "lower_mark_eV": -6.7, "upper_mark_eV": -0.7}}, "states_at_the_fermi_level_per_eV_per_atom": 0.18, "mean_states_per_eV_per_atom_in_ranges_from_the_fermi_level": {"−1.5 to 0 eV": 0.55, "−0.3 to 0 eV": 0.19, "0 to 0.3 eV": 0.26, "0 to 1.5 eV": 0.66}, "shares_at_the_fermi_level_percent": {"Ba 5d": 64, "Si 3p": 24, "the rest": 12}, "states_at_the_fermi_level_per_eV_per_atom_of_its_element": {"Ba 5d": 0.23, "Si 3p": 0.087}}, "ground_state": {"method": "r²SCAN", "program": "our DFT code", "energy_above_hull_meV_per_atom": 11, "magnetic_order": "none"}, "notes_on_the_results": {"notes": ["Within 1.5 eV of the Fermi level the density of states, per eV and atom and averaged over about 0.1 eV, is highest (1.13) at +0.55 eV. It stays above half of that from +0.33 to +1.33 eV. Within 1.5 eV of the Fermi level it is lowest (0.16) at −0.05 eV.", "The remaining notes are on the crystal's structure and ground state.", "The crystal lies 11 meV per atom above another structure of this formula, a measured one (COD 2311051) in space group Cmcm."]}, "run_times": {"this_property": ["Our DFT code, r²SCAN single point with density of states, 2 runs (8 atoms, 216 k-points, 1,120-point k-mesh for the density of states): 13 to 38 s each on 16 vCPUs.", "Of these, the runs added for the analysis of the shells (methods run: r²SCAN) used 10 vCPU-minutes.", "Of these, the runs added for the analysis of the Fermi level (methods run: r²SCAN) used 3.5 vCPU-minutes.", "A calculation may also rest on runs that weren't added for it."]}}